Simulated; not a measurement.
{"formula": "MgPd6Ga5", "space_group": "Cmmm", "property": "electric field gradients and quadrupole couplings", "method": {"name": "r²SCAN", "program": "our DFT code", "known_error": "In our tests on 74 crystals, 83 quadrupole couplings of various elements lay typically 10% from the measured ones, and within 25% four times in five, though small ones can be far off."}, "notes": ["The gradients are for atoms at rest. Vzz is the tensor's principal value of largest size. A coupling is the size of eQVzz/h, for the isotope's tabulated quadrupole moment Q (Stone, IAEA, INDC(NDS)-0833, 2021). A site's number counts its element's sites in the structure's order."], "caution": "Some of these results are doubtful; see the notes after them.", "structure": {"cell": {"a": 4.365, "b": 13.12, "c": 6.14}, "sites": [["Mg", "2a", 0, 0, 0], ["Pd", "4l", 0, 0.5, 0.2611], ["Pd", "8n", 0, 0.1733, 0.2524], ["Ga", "2d", 0, 0, 0.5], ["Ga", "4i", 0, 0.3392, 0], ["Ga", "4j", 0, 0.3359, 0.5]], "relaxed_in": "r²SCAN", "starting_structure": "a calculated one from the Alexandria database"}, "values": {"sites": {"Mg": {"Vzz_1e21_V_per_m2": 0.12, "asymmetry": 0.34, "isotope": "25Mg", "quadrupole_coupling_size_MHz": 0.564, "highest_NQR_line_MHz": 0.166}, "Pd1": {"Vzz_1e21_V_per_m2": -1.47, "asymmetry": 0.33, "isotope": "105Pd", "quadrupole_coupling_size_MHz": 23.5, "highest_NQR_line_MHz": 6.91}, "Pd2": {"Vzz_1e21_V_per_m2": 0.8, "asymmetry": 0.49, "isotope": "105Pd", "quadrupole_coupling_size_MHz": 12.8, "highest_NQR_line_MHz": 3.69}, "Ga1": {"Vzz_1e21_V_per_m2": 2.92, "asymmetry": 0.74, "Vzz_axis": "along b", "isotope": "69Ga", "quadrupole_coupling_size_MHz": 12.1, "highest_NQR_line_MHz": 6.56}, "Ga2": {"Vzz_1e21_V_per_m2": 1.3, "asymmetry": 0.1, "Vzz_axis": "along c", "isotope": "69Ga", "quadrupole_coupling_size_MHz": 5.38, "highest_NQR_line_MHz": 2.7}, "Ga3": {"Vzz_1e21_V_per_m2": -1.05, "asymmetry": 0.35, "Vzz_axis": "along b", "isotope": "69Ga", "quadrupole_coupling_size_MHz": 4.33, "highest_NQR_line_MHz": 2.21}}}, "ground_state": {"method": "r²SCAN", "program": "our DFT code", "energy_above_hull_meV_per_atom": 56, "magnetic_order": "none"}, "notes_on_the_results": {"notes": ["At Ga2, a coarser mesh of k-points changes the gradient by 8%.", "At Ga3, a coarser mesh of k-points changes the gradient by 14%.", "By Löwdin's projections, Ga1's p orbital along the axis of Vzz holds 0.72 electrons, and the two across it 0.83 each on average; Ga2's p orbital along the axis of Vzz holds 0.74 electrons, and the two across it 0.83 each on average; Ga3's p orbital along the axis of Vzz holds 0.76 electrons, and the two across it 0.74 each on average. These counts move charge from anions to cations, so they compare only between sites with like neighbours, and to about 0.03 electron. In our tests an imbalance of under 0.2 electron followed the gradient poorly.", "The gradient at Pd1 and Pd2 is what is left of large parts that cancel. In our repeats of gradients over 0.3 × 10²¹ V/m² that passed our other checks, our DFT code's and VASP's sizes differed by over a quarter at 3 of 36 sites of Pd and 12 of 55 of Pt.", "At Mg, Pd1 and Pd2, a coarser mesh of k-points may change the gradient by up to a quarter, or by 0.04 × 10²¹ V/m² where it is small.", "The remaining notes are on the crystal's structure and ground state.", "The crystal's relaxation began in space group P2/m with 12 atoms in the primitive cell, and ended within 0.03 Å of the higher symmetry of space group Cmmm."]}, "run_times": {"this_property": ["Our DFT code, r²SCAN single point with electric field gradients (12 atoms, 1,050 k-points): 20 s on 16 vCPUs (AMD EPYC).", "Our DFT code, r²SCAN single point with electric field gradients (12 atoms, 480 k-points): 43 s on 4 vCPUs (AMD EPYC).", "Our DFT code, r²SCAN single point (12 atoms, 480 k-points): 69 s on 4 vCPUs (Intel Xeon).", "Together these used 13 vCPU-minutes."]}}